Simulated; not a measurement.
{"formula": "Ti10Sb6P", "space_group": "P-31m", "property": "Mössbauer parameters", "of": {"nucleus": "121Sb"}, "method": {"name": "r²SCAN", "program": "dft", "known_error": "In our tests its isomer shifts missed 16 measured ones by 0.5 mm/s on average, and its quadrupole couplings missed 83 measured ones of various elements, three of them Sb's, by 10% in the median."}, "notes": ["The parameters are for atoms at rest. Velocities are for the γ ray of 37.13 keV. The coupling is eQVzz, for the ground level's tabulated quadrupole moment Q of −543 mb (Stone, IAEA, INDC(NDS)-0833, 2021).", "The isomer shift is against InSb, from the density at the nucleus by a straight line that is fitted to the measured shifts of 16 sites. In our tests that line put InSb itself at +0.47 mm/s, and not at zero. How well it ranks similar crystals hasn't been tested.", "Spin–orbit coupling is left out, which can move the gradients at and beside Sb. In our tests it moved some heavy elements' by next to nothing, and Bi's in Bi₂Se₃ by over half.", "Where the asymmetry is near 1, the signs and Vzz's axis say little."], "values": {"sites": {"Sb": {"isomer_shift_mm_per_s": 1.97, "quadrupole_coupling_mm_per_s": 5.03, "Vzz_1e21_V_per_m2": 11.5, "asymmetry": 0.98}}}, "structure": {"cell": {"a": 8.062, "c": 5.465}, "sites": [["Ti", "2c", "1/3", "2/3", 0], ["Ti", "2d", "1/3", "2/3", 0.5], ["Ti", "6k", 0.2496, 0, 0.2573], ["Sb", "6k", 0.392, 0, 0.7476], ["P", "1a", 0, 0, 0]], "relaxed_in": "r²SCAN", "starting_structure": "a guess, made by putting other elements into another crystal's structure, and relaxing or resizing it with learned potentials"}, "ground_state": {"method": "r²SCAN", "program": "dft", "energy_above_hull_meV_per_atom": 0, "magnetic_order": "none"}, "notes_on_the_results": {"notes": ["At Sb the asymmetry is so near 1 that the quadrupole coupling and Vzz have no sign.", "By Löwdin's projections, Sb's valence shell holds 1.52 s and 3.79 p electrons, of which the p orbital along the axis of Vzz holds 1.20 electrons, and the two across it 1.29 each on average. These counts move charge from anions to cations, so they compare only between sites with like neighbours, and to about 0.03 electron. In our tests an imbalance of under 0.2 electron followed the gradient poorly. In a few test crystals an s electron was worth about −19 mm/s of shift, and a p electron +1."]}, "run_times": {"this_property": ["r²SCAN single point with electric field gradients, 2 runs (17 atoms): 12 s (324 k-points) and 21 s (768 k-points) on 16 vCPUs (AMD EPYC).", "r²SCAN single point (17 atoms, 324 k-points): 17 s on 16 vCPUs (AMD EPYC).", "Together these used 13 vCPU-minutes."]}}